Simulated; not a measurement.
{"formula": "C12H44Cl6N6O4", "space_group": "P-1", "property": "relaxed structure and formation energy", "method": {"name": "r²SCAN+rVV10", "program": "dft", "known_error": "On molecular and organic crystals with hydrogen in our tests, none with a Hubbard U, it put 14 formation energies 0.1 eV per atom below their measured enthalpies, and made volumes 5% too small, on average. Its competing phases and elements may have used any of our builds. Put on one zero, their energies agreed within 0.13 meV per atom in nine of ten, but about one magnetic run in fifty ended in another state."}, "notes": ["The hull is built from a list of measured and predicted phases of these elements, in the same method. Most of those were relaxed by a learned potential and then loosely by DFT, which in a few left the potential's cell as it was.", "The formation energy leaves out zero-point energy, which matters with so much hydrogen, and in our tests those of compounds rich in N–H bonds lay 0.06 to 0.19 eV per atom below their measured enthalpies.", "The cohesive energy is relative to free atoms, and not to free molecules.", "An organic compound can lie far above the hull and still keep, since its bonds change only over high barriers.", "The groups are judged by their atoms' distances, and leave out bonds to metals.", "A label such as C1 counts that element's sites, in the structure's order.", "The formation energy is relative to graphite, H₂ molecules, O₂ molecules, N₂ molecules and Cl₂ molecules.", "Our list of phases has no other structure of this formula, so none was compared.", "In a crystal of molecules, the gap in r²SCAN+rVV10 was typically 35 to 45% narrower than by G₀W₀ in our tests."], "structure": {"cell": {"a": 7.245, "b": 8.008, "c": 11.221, "alpha": 87.73, "beta": 77.83, "gamma": 88.61}, "sites": [["C", "2i", 0.0788, 0.1666, 0.2517], ["C", "2i", 0.1098, 0.7679, 0.7699], ["C", "2i", 0.1672, 0.6114, 0.5731], ["C", "2i", 0.2993, 0.7445, 0.5051], ["C", "2i", 0.3245, 0.9453, 0.1884], ["C", "2i", 0.3705, 0.9132, 0.3124], ["H", "2i", 0.0204, 0.3032, 0.8655], ["H", "2i", 0.0285, 0.9177, 0.2339], ["H", "2i", 0.0235, 0.6345, 0.5598], ["H", "2i", 0.0762, 0.1448, 0.3487], ["H", "2i", 0.0691, 0.5142, 0.7503], ["H", "2i", 0.1034, 0.7394, 0.8666], ["H", "2i", 0.1156, 0.0217, 0.1006], ["H", "2i", 0.1177, 0.7891, 0.3873], ["H", "2i", 0.1603, 0.5843, 0.0999], ["H", "2i", 0.1917, 0.2534, 0.2143], ["H", "2i", 0.2214, 0.8582, 0.7384], ["H", "2i", 0.2123, 0.4863, 0.5424], ["H", "2i", 0.2723, 0.8655, 0.5475], ["H", "2i", 0.2975, 0.5746, 0.719], ["H", "2i", 0.2719, 0.3859, 0.9583], ["H", "2i", 0.3029, 0.66, 0.3325], ["H", "2i", 0.3458, 0.833, 0.1352], ["H", "2i", 0.3403, 0.0214, 0.3701], ["H", "2i", 0.4032, 0.5337, 0.9113], ["H", "2i", 0.4173, 0.0414, 0.1389], ["H", "2i", 0.4477, 0.7097, 0.4979], ["H", "2i", 0.4793, 0.1184, 0.7004], ["O", "2i", 0.0713, 0.6306, 0.1702], ["O", "2i", 0.2851, 0.5058, 0.9671], ["N", "2i", 0.1263, 0.005, 0.1916], ["N", "2i", 0.1622, 0.6084, 0.7064], ["N", "2i", 0.2635, 0.7696, 0.3799], ["Cl", "2i", 0.1665, 0.1628, 0.5849], ["Cl", "2i", 0.2154, 0.1319, 0.9268], ["Cl", "2i", 0.423, 0.4318, 0.282]], "relaxed_in": "r²SCAN+rVV10", "before_relaxation": {"source": "a measured one from the Crystallography Open Database", "space_group": "P-1", "cell": {"a": 7.279, "b": 8.072, "c": 11.41, "alpha": 87.86, "beta": 77.59, "gamma": 88.23}, "sites": [["C", "2i", 0.0798, 0.1649, 0.2514], ["C", "2i", 0.1102, 0.7715, 0.7667], ["C", "2i", 0.1674, 0.6151, 0.572], ["C", "2i", 0.2977, 0.7461, 0.5041], ["C", "2i", 0.3227, 0.9389, 0.1896], ["C", "2i", 0.3698, 0.9097, 0.3115], ["H", "2i", 0.001, 0.324, 0.868], ["H", "2i", 0.033, 0.923, 0.231], ["H", "2i", 0.038, 0.636, 0.564], ["H", "2i", 0.077, 0.148, 0.337], ["H", "2i", 0.091, 0.534, 0.74], ["H", "2i", 0.109, 0.747, 0.85], ["H", "2i", 0.11, 0.019, 0.114], ["H", "2i", 0.133, 0.788, 0.387], ["H", "2i", 0.143, 0.578, 0.108], ["H", "2i", 0.181, 0.247, 0.214], ["H", "2i", 0.209, 0.846, 0.737], ["H", "2i", 0.215, 0.509, 0.545], ["H", "2i", 0.27, 0.853, 0.541], ["H", "2i", 0.277, 0.582, 0.7151], ["H", "2i", 0.285, 0.403, 0.967], ["H", "2i", 0.298, 0.676, 0.344], ["H", "2i", 0.339, 0.836, 0.1438], ["H", "2i", 0.342, 0.004, 0.361], ["H", "2i", 0.396, 0.511, 0.937], ["H", "2i", 0.404, 0.02, 0.1434], ["H", "2i", 0.428, 0.717, 0.499], ["H", "2i", 0.493, 0.126, 0.7044], ["O", "2i", 0.0664, 0.6236, 0.1658], ["O", "2i", 0.3017, 0.4973, 0.9707], ["N", "2i", 0.1254, 0.0017, 0.1927], ["N", "2i", 0.1643, 0.6129, 0.7033], ["N", "2i", 0.2633, 0.7678, 0.3797], ["Cl", "2i", 0.1653, 0.1646, 0.5866], ["Cl", "2i", 0.2131, 0.1285, 0.9299], ["Cl", "2i", 0.4213, 0.4279, 0.2876]]}}, "values": {"formation_energy_eV_per_atom": -0.475, "energy_above_hull_meV_per_atom": 110, "cohesive_energy_eV_per_atom": 3.85, "band_gap_eV": 5.75, "gap_is_direct": false, "least_direct_gap_eV": 5.86, "density_g_per_cm3": 1.43, "volume_Å3_per_atom": 8.83, "magnetic_order": "none", "covalent_groups_of_non_metals_per_formula_unit": {"C12H36N6": 1, "H2O": 4}, "dimensions_of_bonding": 0, "is_polar": false, "nearest_neighbours_Å": {"H–O": 0.97, "H–N": 1.04, "C–H": 1.09, "H–Cl": 2.02}, "neighbours": {"C1, C2, C3, C4, C5 and C6": "2 H at 1.09 Å (108 to 109° apart), 1 N at 1.48 to 1.50 Å and 1 C at 1.51 to 1.52 Å (N–C–C 109 to 114°)", "H1 and H15": "1 O at 0.98 Å, facing 1 Cl at 2.14 Å (O–H···Cl 172 to 173°)", "H2": "1 N at 1.04 Å, facing 1 Cl at 2.30 Å (N–H···Cl 145°)", "H3, H4, H6, H10, H11, H12, H13, H17, H18, H20, H21 and H22": "1 C at 1.09 Å", "H5": "1 N at 1.06 Å, facing 1 O at 1.66 Å (N–H···O 175°)", "H7, H8, H14 and H16": "1 N at 1.04 to 1.05 Å, facing 1 Cl at 2.02 to 2.10 Å (N–H···Cl 149 to 175°)", "H9": "1 O at 0.99 Å, facing 1 O at 1.71 Å (O–H···O 171°)", "H19": "1 O at 0.97 Å, facing 1 Cl at 2.28 Å (O–H···Cl 150°)", "O1 and O2": "2 H at 0.97 to 0.99 Å (104 to 105° apart)", "N1, N2 and N3": "2 H at 1.04 to 1.06 Å (107 to 109° apart) and 2 C at 1.48 to 1.50 Å (C–N–C 112 to 117°)", "Cl1": "1 H at 2.05 Å", "Cl2": "3 H (1 at 2.10 and 2 at 2.14 Å)", "Cl3": "2 H at 2.02 and 2.05 Å (112° apart)"}, "lowest_mixture_of_other_formulas": [{"formula": "NH4Cl", "space_group": "P-43m", "share_of_atoms": 0.5, "formation_energy_eV_per_atom": -0.706, "structure_is_from": "the Materials Project"}, {"formula": "CH4", "space_group": "I-43m", "share_of_atoms": 0.208, "formation_energy_eV_per_atom": -0.258, "structure_is_from": "the Materials Project"}, {"formula": "H2O", "space_group": "R-3", "share_of_atoms": 0.167, "formation_energy_eV_per_atom": -1.067, "structure_is_from": "the Materials Project"}, {"formula": "C", "share_of_atoms": 0.125}], "energy_above_that_mixture_meV_per_atom": 110}, "measured": ["Measured at 123 K: a = 7.279 Å, b = 8.072 Å, c = 11.410 Å, α = 87.86°, β = 77.59° and γ = 88.23° (Warden et al., New Journal of Chemistry, 2004; COD 7050319). The relaxed volume is 2.8% smaller. In the measured cell, the relaxed fractional coordinates put every atom but H within 0.15 Å of its measured place, and every H within 0.34 Å. A measured place of H is often rough, above all where it was found with X-rays, which hardly see H and put it too near the atom that it is bonded to."], "notes_on_the_results": {"notes": ["DFT reaches this structure both by itself and after a learned potential has taken the relaxation's first steps. No distortion of lower symmetry was looked for, except any that an order of spins or orbitals brings, so the crystal may be unstable against one.", "The strongest bonds, judged by their lengths, form separate C₁₂H₃₆N₆ and H₂O groups and single Cl atoms, and the shortest contact between those is H–O at 1.66 Å. Between atoms other than H it is O–O at 2.68 Å.", "No moments survive from a start with parallel spins.", "The band gap is indirect, from the zone-boundary point k = (0.5, 0.5, 0.5) to Γ. The least direct gap lies at Γ. Here k is in the reciprocal axes of the conventional cell."]}, "run_times": {"relaxation_and_ground_state": ["The learned potential PET-MAD, first guess at the structure, which DFT may not use (72 atoms): 45 s on 4 vCPUs (AMD EPYC).", "r²SCAN+rVV10 single point, 2 runs (72 atoms, 18 k-points, spin-polarised): 16 to 18 s each on 16 vCPUs (AMD EPYC).", "r²SCAN+rVV10 relaxation, 4 runs (72 atoms): from 15 s (12 k-points, 5 steps) to 31 s (18 k-points, 10 steps) on 16 vCPUs (AMD EPYC), summing to 90 s.", "r²SCAN+rVV10 single point with band energies, 2 runs (72 atoms, 18 k-points): 14 s (bands at 14 k-points) and 37 s (bands at 95 k-points) on 16 vCPUs (AMD EPYC).", "Together these used 50 vCPU-minutes."]}}